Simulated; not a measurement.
{"property": "core-level binding energies and their shifts (XPS)", "surface": "amorphous HfO₂ with 6.7 OH per nm²", "species": "CF3COOH (trifluoroacetic acid), adsorbed whole. 2 of its O are each bonded to 1 Hf of the surface; 1 of its C is bonded to 1 O of the surface. Within the slab 1 Hf–O and 1 O–H bonds opened and 1 O–H bond formed.", "structure_from": "r²SCAN+rVV10 in our DFT code relaxed it, after a search with a learned potential. It's the lowest structure found in which the adsorbate stays whole, but the search also met a lower product of a reaction. In that functional it lies at -1.33 eV from the clean slab and the free adsorbate.", "series": ["Core levels after adsorption of the carboxylic acids, RCOOH, on amorphous HfO₂ with 6.7 OH per nm², changing the group R", "Core levels after adsorption of CF3COOH on hydroxylated amorphous oxides, changing the oxide"], "slab": "The slab was cut from a glass that the learned potential PET-MAD-S 1.6 quenched from the melt, and that r²SCAN+rVV10 relaxed to zero stress. Its lower part is held, and carries three split water molecules. That potential placed the water, and annealed the slab, and r²SCAN+rVV10 then chose among several forms. Here its cell has 65 O, 28 Hf, 15 H, 2 C and 3 F in all, on 1.19 nm², which makes 0.84 of the added species per nm². This is one patch of 1.2 nm² of one glass, whose sites differ from each other and from other patches'.", "definition": "A binding energy is the energy that takes one electron out of that atom's core shell, with the other electrons relaxed and the nuclei held, as in the main line of an X-ray photoelectron spectrum (XPS). It counts from the clean face's vacuum level, with the substrate's own lines held where they are on the clean face, as spectra are aligned in practice. A measured spectrum counts from the sample's Fermi level, and so lies several eV lower, so it's the distances between the lines here, the substrate's included, that compare with one. A shift is this line less the other, so that a positive one is a higher binding energy. Its initial-state part is the change in the depth of the shell's Kohn–Sham level without a hole, and its final-state part is the rest, which is negative where the hole is better screened. Satellites, multiplets and vibrations are left out.", "method": "Plane-wave PAW DFT in VASP 6.6.1, in r²SCAN, HSE06 and PBEsol, all on that one structure, with a cutoff of 450 eV, real-space projectors, Gaussian smearing of 0.05 eV, the Γ point, and the Coulomb kernel cut off across the vacuum. The PAW files are O, Hf_sv_GW, H, C and F. Each energy is the difference of two self-consistent total energies, with and without the hole (ΔSCF). The hole is spherical and has no spin, and the rest of the core is frozen. The runs have no spin. The electron leaves the slab. Our own classical correction turns the thin slab, with a hole in every cell, into a thick solid with one hole. It treats the hole as a charge in a layered dielectric (after Komsa and Pasquarello, Phys. Rev. Lett. 110, 095505, 2013), whose permittivity is the slab's own answer to a field in r²SCAN. With a hole the bands' fillings are held, with few or no empty bands, so VASP's warnings of too few bands and of their order are expected. The energy is minimised until a step gains under 3 meV, or for at most 16 steps (twice, if those still gain over 30), in PBEsol from the ground state's orbitals, and then in each other functional from the last one's. That aims at the state which grows out of the ground state, though where the hole pulls an empty level down, electrons can drift into it. Charges are Bader's, from critic2, and count the hole's own. They're only a rough guide to a shift, since a hole makes its atom's basin swell, and the border between two atoms of one element moves easily. So a species' gain of Bader electrons overstates what the hole draws from the slab, most of all where its atom is bonded to the surface. A bond here is a distance within about 0.4 Å of the sum of two covalent radii.", "scale": "The calculation gives only differences, so each functional is made to match one measured line of each element, which no shift depends on: O 1s at 539.9 eV in H2O gas (as given by Ozaki et al., 2016); C 1s at 290.84 eV in CH4 gas (as given by Wang and Chong, 2025); F 1s at 694.31 eV in HF gas (as given by Beach, 1985); Hf 4f7/2 at 14.2 eV from the Fermi level in hafnium (as given by the X-Ray Data Booklet), with HSE06 made to match r²SCAN on HfCl4 gas instead. ", "known_errors": "Our lab check was on OH, water and small molecules on oxides, half of them on TiO₂. r²SCAN missed 14 measured shifts between two lines of one element in one sample by 0.30 eV on average, or 11% of their mean size (HSE06 by 0.31 eV and PBEsol by 0.29 eV), and by 1.1 at most, and had the right sign in 14 of the 14 of 0.2 eV or more. It missed 4 distances between lines of unlike elements by 0.34 eV on average, or 0.16% (HSE06 by 0.26 eV and PBEsol by 0.53 eV), and by 0.5 at most. That met our own marks. It had no case like this one, with such a species on this sort of substrate, so these values' errors may be larger. A transition metal's own line in a compound is less sure: r²SCAN missed 6 measured shifts of Ti, Cr, Fe and Co between gases by 0.45 eV on average, or 18% (HSE06 by 0.30 eV). The scale of Hf is set in a metallic crystal, and carries over to other materials less well. On such scales r²SCAN's binding energies of gases were off from measurements by -0.1 to +0.1 eV for Sn, -1.2 to -0.3 eV for Ti, -1.1 to -0.3 eV for Cr, +0.3 to +0.4 eV for Fe and +0.2 to +0.9 eV for Co (at most 0.3%), and no other element was tested. A distance between such a line and another element's has that error too, and shifts between like compounds should be surer. On the molecules by which we chose the PAW files, r²SCAN's shifts differed on average from those of all-electron PySCF, whose whole core relaxes, by 0.03 eV for O (2%; 8 molecules; 0.05 eV in the final-state part alone), 0.05 eV for C (1%; 10 molecules; 0.03 eV in the final-state part alone), 0.03 eV for F (3%; 8 molecules; 0.01 eV in the final-state part alone) and 0.04 eV for Hf (2%; 3 molecules; 0.25 eV in the final-state part alone). In tests on a few insulators and semiconductors, a line moved by 0.03 eV on average and 0.16 at most with the holes twice as far apart, at the same coverage (21 holes, in PBEsol); by 0.03 eV on average and 0.10 at most with a thicker slab (9 holes, in PBEsol); by 0.01 eV on average and 0.08 at most with a finer k-mesh (15 holes, in PBEsol); by 0.03 eV on average and 0.13 at most with a cutoff of 600 eV and exact projectors (9 holes, in r²SCAN). Between our thin slabs of one compound, the distance of the substrate's own lines from each other varies by up to about 0.4 eV (0.7 in SrTiO₃). No shift of a surface species from a free molecule was checked against measurements, and such a one also has the error of the face's vacuum level. The lines are for this coverage, and include the field of the species in the other cells. In three PBEsol tests outside metals, a quarter of the coverage moved a line by 0.14 to 0.37 eV, or 14 to 27% of the species' change to the vacuum level. A line also depends on its structure: bonds 0.02 Å shorter moved one molecule's Hf 4f by 0.22 eV.", "substrate": {"about": "Its own lines are of a hole on one atom near the clean slab's middle, which is only 6 Å under its outermost atoms, moved by their initial-state shifts to the mean of that element's atoms there.", "binding_energy_eV": {"Hf 4f7/2": {"r²SCAN": 20.53, "HSE06": 20.5, "PBEsol": 20.19}, "O 1s": {"r²SCAN": 534.35, "HSE06": 534.35, "PBEsol": 534.51}}, "standard_deviation_of_those_atoms'_levels_in_r²SCAN_eV": {"Hf": 0.2, "O": 0.3}, "electronic_permittivity_in_the_slab's_middle_in_r²SCAN": 4.4, "change_of_the_vacuum_level_from_the_clean_face's_in_r²SCAN_eV": 0.42}, "lines": [{"line": "O 1s", "atom": "O1", "which_is": "O in CF3COOH, bonded to H and C, and to Hf of the surface", "atoms_like_it_with_itself": 1, "bond_lengths_ang": {"H": [0.97], "C": [1.53], "surface Hf": [2.32]}, "height_over_the_clean_face's_outermost_heavy_atom_ang": -1.1, "binding_energy_eV": {"r²SCAN": 537.62, "HSE06": 537.66, "PBEsol": 537.58}, "shifts": [{"from": "the substrate's own line", "eV": {"r²SCAN": 3.27, "HSE06": 3.31, "PBEsol": 3.07}, "initial-state_part_in_r²SCAN_eV": 2.02, "final-state_part_in_r²SCAN_eV": 1.25}, {"from": "free CF3COOH's O bonded to H and C", "eV": {"r²SCAN": -3.75, "HSE06": -3.72, "PBEsol": -3.74}, "initial-state_part_in_r²SCAN_eV": -1.7, "final-state_part_in_r²SCAN_eV": -2.05}], "in_r²SCAN": {"bader_charge_without_and_with_the_hole_e": [-1.18, null], "species'_gain_of_bader_electrons_with_the_hole": 0.25, "correction_for_the_hole's_images_already_included_eV": 2.67}}, {"line": "C 1s", "atom": "C2", "which_is": "C in CF3COOH, bonded to 2 O and C, and to O of the surface", "atoms_like_it_with_itself": 1, "bond_lengths_ang": {"O": [1.31, 1.53], "C": [1.54], "surface O": [1.37]}, "height_over_the_clean_face's_outermost_heavy_atom_ang": -0.7, "binding_energy_eV": {"r²SCAN": 294.01, "HSE06": 294.26, "PBEsol": 293.87}, "shifts": [{"from": "free CF3COOH's C bonded to 2 O and C", "eV": {"r²SCAN": -2.38, "HSE06": -2.39, "PBEsol": -2.37}, "initial-state_part_in_r²SCAN_eV": -0.43, "final-state_part_in_r²SCAN_eV": -1.95}], "in_r²SCAN": {"bader_charge_without_and_with_the_hole_e": [1.72, 0.52], "species'_gain_of_bader_electrons_with_the_hole": 0.72, "correction_for_the_hole's_images_already_included_eV": 2.75}}, {"line": "F 1s", "atom": "F3", "which_is": "F in CF3COOH, bonded to C", "atoms_like_it_with_itself": 3, "bond_lengths_ang": {"C": [1.34]}, "height_over_the_clean_face's_outermost_heavy_atom_ang": 1.0, "binding_energy_eV": {"r²SCAN": 692.56, "HSE06": 692.6, "PBEsol": 692.5}, "shifts": [{"from": "free CF3COOH's F bonded to C", "eV": {"r²SCAN": -2.01, "HSE06": -2.02, "PBEsol": -2.03}, "initial-state_part_in_r²SCAN_eV": -0.93, "final-state_part_in_r²SCAN_eV": -1.08}], "in_r²SCAN": {"bader_charge_without_and_with_the_hole_e": [-0.66, 0.07], "species'_gain_of_bader_electrons_with_the_hole": 0.14, "correction_for_the_hole's_images_already_included_eV": 3.04}}, {"line": "O 1s", "atom": "O4", "which_is": "O in CF3COOH, bonded to C, and to Hf of the surface", "atoms_like_it_with_itself": 1, "bond_lengths_ang": {"C": [1.31], "surface Hf": [2.18]}, "height_over_the_clean_face's_outermost_heavy_atom_ang": -0.5, "binding_energy_eV": {"r²SCAN": 535.93, "HSE06": 535.92, "PBEsol": 535.99}, "shifts": [{"from": "the substrate's own line", "eV": {"r²SCAN": 1.58, "HSE06": 1.57, "PBEsol": 1.48}, "initial-state_part_in_r²SCAN_eV": 0.44, "final-state_part_in_r²SCAN_eV": 1.14}, {"from": "free CF3COOH's O bonded to C", "eV": {"r²SCAN": -3.54, "HSE06": -3.57, "PBEsol": -3.49}, "initial-state_part_in_r²SCAN_eV": -1.72, "final-state_part_in_r²SCAN_eV": -1.82}], "in_r²SCAN": {"bader_charge_without_and_with_the_hole_e": [-1.29, -0.73], "species'_gain_of_bader_electrons_with_the_hole": 0.3, "correction_for_the_hole's_images_already_included_eV": 2.72}}, {"line": "C 1s", "atom": "C5", "which_is": "C in CF3COOH, bonded to 3 F and C", "atoms_like_it_with_itself": 1, "bond_lengths_ang": {"F": [1.34, 1.34, 1.34], "C": [1.54]}, "height_over_the_clean_face's_outermost_heavy_atom_ang": 0.6, "binding_energy_eV": {"r²SCAN": 296.63, "HSE06": 296.9, "PBEsol": 296.43}, "shifts": [{"from": "free CF3COOH's C bonded to 3 F and C", "eV": {"r²SCAN": -2.5, "HSE06": -2.48, "PBEsol": -2.49}, "initial-state_part_in_r²SCAN_eV": -1.24, "final-state_part_in_r²SCAN_eV": -1.26}], "in_r²SCAN": {"bader_charge_without_and_with_the_hole_e": [1.86, 0.92], "species'_gain_of_bader_electrons_with_the_hole": 0.21, "correction_for_the_hole's_images_already_included_eV": 2.97}}, {"line": "Hf 4f7/2", "atom": "Hf6", "which_is": "surface Hf bonded to 6 O, and to O of the species", "atoms_like_it_with_itself": 1, "bond_lengths_ang": {"O": [1.99, 2.05, 2.08, 2.11, 2.22, 2.26], "species O": [2.32]}, "height_over_the_clean_face's_outermost_heavy_atom_ang": -3.3, "binding_energy_eV": {"r²SCAN": 20.69, "HSE06": 20.68, "PBEsol": 20.33}, "shifts": [{"from": "the substrate's own line", "eV": {"r²SCAN": 0.17, "HSE06": 0.19, "PBEsol": 0.14}, "initial-state_part_in_r²SCAN_eV": 0.08, "final-state_part_in_r²SCAN_eV": 0.09}], "in_r²SCAN": {"bader_charge_without_and_with_the_hole_e": [2.63, 2.78], "correction_for_the_hole's_images_already_included_eV": 2.41}}, {"line": "O 1s", "atom": "O7", "which_is": "surface O bonded to Hf, and to C of the species", "atoms_like_it_with_itself": 1, "bond_lengths_ang": {"Hf": [2.11], "species C": [1.37]}, "hydrogen_bonds": ["accepted from O, 1.61 Å from the H"], "height_over_the_clean_face's_outermost_heavy_atom_ang": -1.7, "binding_energy_eV": {"r²SCAN": 536.12, "HSE06": 536.13, "PBEsol": 536.18}, "shifts": [{"from": "the substrate's own line", "eV": {"r²SCAN": 1.77, "HSE06": 1.79, "PBEsol": 1.66}, "initial-state_part_in_r²SCAN_eV": 0.94, "final-state_part_in_r²SCAN_eV": 0.83}], "in_r²SCAN": {"bader_charge_without_and_with_the_hole_e": [-1.25, -0.73], "correction_for_the_hole's_images_already_included_eV": 2.61}}, {"line": "O 1s", "atom": "O8", "which_is": "surface O bonded to 2 H and Hf", "atoms_like_it_with_itself": 1, "bond_lengths_ang": {"H": [1.0, 1.01], "Hf": [2.14]}, "hydrogen_bonds": ["donated to O, 1.63 Å from the H", "donated to O, 1.61 Å from the H"], "height_over_the_clean_face's_outermost_heavy_atom_ang": -1.4, "binding_energy_eV": {"r²SCAN": 537.49, "HSE06": 537.51, "PBEsol": 537.39}, "shifts": [{"from": "the substrate's own line", "eV": {"r²SCAN": 3.14, "HSE06": 3.16, "PBEsol": 2.88}, "initial-state_part_in_r²SCAN_eV": 1.64, "final-state_part_in_r²SCAN_eV": 1.5}], "in_r²SCAN": {"bader_charge_without_and_with_the_hole_e": [-1.38, -0.85], "correction_for_the_hole's_images_already_included_eV": 2.61}}, {"line": "Hf 4f7/2", "atom": "Hf9", "which_is": "surface Hf bonded to 5 O, and to O of the species", "atoms_like_it_with_itself": 1, "bond_lengths_ang": {"O": [1.98, 2.02, 2.05, 2.19, 2.2], "species O": [2.18]}, "height_over_the_clean_face's_outermost_heavy_atom_ang": -2.4, "binding_energy_eV": {"r²SCAN": 20.81, "HSE06": 20.81, "PBEsol": 20.46}, "shifts": [{"from": "the substrate's own line", "eV": {"r²SCAN": 0.29, "HSE06": 0.32, "PBEsol": 0.27}, "initial-state_part_in_r²SCAN_eV": 0.08, "final-state_part_in_r²SCAN_eV": 0.21}], "in_r²SCAN": {"bader_charge_without_and_with_the_hole_e": [2.65, 2.8], "correction_for_the_hole's_images_already_included_eV": 2.47}}], "agreement_of_the_functionals": {"shifts_whose_sign_they_agree_on": 11, "shifts_whose_sign_they_disagree_on": 0, "their_mean_span": "0.09 eV, or 4% of the shifts' mean size"}, "clean_face's_top_atoms'_binding_energies_in_r²SCAN_eV": ["O bonded to H and 2 Hf, 2.6 Å deep: 535.39", "O bonded to H and 2 Hf, 1.3 Å deep: 536.52", "Hf bonded to 6 O, 3.3 Å deep: 20.79", "O bonded to H and Hf, 1.5 Å deep: 535.20", "Hf bonded to 7 O, 3.3 Å deep: 20.74", "O bonded to 3 Hf, 3.4 Å deep: 534.43", "O bonded to 4 Hf, 3.5 Å deep: 533.94", "O bonded to 4 Hf, 3.2 Å deep: 534.44"], "structure": {"about": "In Å, with z along the outward normal. The atoms with lines are numbered, and the rest of the species and the slab's nearest atoms follow.", "cell_ang": [[11.045, 0.0, 0.0], [-0.301, 10.819, 0.0], [0.0, 0.0, 25.0]], "atoms": ["O1 0.00 0.00 0.00", "C2 -1.23 -0.79 0.43", "F3 -1.75 -2.34 2.13", "O4 -2.27 -0.01 0.59", "C5 -0.80 -1.49 1.73", "Hf6 -0.17 -0.88 -2.14", "O7 -1.36 -1.69 -0.60", "O8 -1.09 -4.26 -0.27", "Hf9 -3.30 0.48 -1.26", "F 0.33 -2.20 1.57", "F -0.59 -0.60 2.71", "H -0.23 0.93 0.10", "H -1.23 -3.27 -0.29", "H -1.78 -4.73 0.29", "O -1.59 0.82 -2.22", "H -2.73 1.89 0.89", "O -1.12 -1.35 -3.83", "O -4.27 1.91 -2.31", "O -3.68 -0.83 -2.79", "O 1.82 -1.31 -2.01", "O 0.73 0.75 -3.06", "Hf -0.35 -5.16 -2.06", "O -3.14 2.21 0.08", "O -4.78 -1.04 -0.67", "O 0.12 -3.10 -2.50", "O -1.97 -6.36 -1.55", "O -2.79 -5.78 1.02", "H -5.34 -1.02 0.11", "H -2.20 -6.23 1.64", "O 1.66 -4.98 -1.74", "Hf 2.66 0.08 -3.37", "Hf -0.43 -3.09 -4.62", "Hf -5.57 -1.69 -2.59", "Hf -0.66 2.11 -3.74", "O 4.46 0.27 -2.28", "Hf 2.34 -3.21 -2.62"]}, "run_times": ["the ground state of a slab in VASP, in PBEsol and then r²SCAN and then HSE06, with its answer to a field (113 atoms): 2,520 s on 16 vCPUs (AMD EPYC).", "a core hole of a slab in VASP, in PBEsol and then r²SCAN and then HSE06, 9 runs (113 atoms): 1,255 to 2,147 s each on 16 vCPUs (AMD EPYC, Intel Xeon)."]}